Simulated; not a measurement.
{"formula": "CaSc2Au2", "space_group": "P4/mbm", "property": "Bader charges", "method": {"name": "r²SCAN, with Bader's analysis of the density", "program": "our DFT code", "known_error": "In our tests on over 100 crystals, our DFT code's and VASP's mean charges of an element differed by 0.01 e in the median, and by about 0.3 e at most, in perchlorates, where our DFT code's match a calculation with all the electrons."}, "notes": ["A Bader charge is not an oxidation state: in a salt it's usually smaller, and in an alloy it also counts how the atoms share the space.", "Our own script averages the atoms' charges, and gives any maximum of the density on a bond between two like atoms of a non-metal or metalloid to those atoms.", "Electrons between the atoms, as in an electride, count as an atom's unless the density has a maximum there.", "The values leave out spin–orbit coupling."], "structure": {"cell": {"a": 8.028, "c": 3.469}, "sites": [["Ca", "2a", 0, 0, 0], ["Sc", "4h", 0.152, 0.652, 0.5], ["Au", "4g", 0.3613, 0.8613, 0]], "relaxed_in": "r²SCAN", "starting_structure": "a calculated one from the Alexandria database"}, "values": {"mean_charges_e": {"Ca": 1.25, "Sc": 1.53, "Au": -2.16}, "mean_basin_volumes_Å3": {"Ca": 15.4, "Sc": 13.0, "Au": 35.2}}, "ground_state": {"method": "r²SCAN", "program": "our DFT code", "energy_above_hull_meV_per_atom": 108, "magnetic_order": "none"}, "run_times": {"this_property": ["Our DFT code, r²SCAN single point with Bader charges (10 atoms, 400 k-points): 33 s on 4 vCPUs (Intel Xeon)."]}}